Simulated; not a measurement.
{"formula": "Pb3Fe2(PO4)4", "space_group": "P2_1/c", "property": "altermagnetism and spin splitting", "method": {"name": "r²SCAN+U (U = 2.5 eV on Fe)", "program": "dft", "known_error": "Its classing of a given order agreed with a second analysis for all 137 antiferromagnets in our tests, so it is as sure as the calculated order and structure."}, "notes": ["The values leave out spin–orbit coupling.", "The remaining notes are on the crystal's structure and ground state.", "In our tests on oxides, the gap in r²SCAN with a U missed measured ones by 0.5 eV on average, and was about as often too wide as too narrow.", "r²SCAN+U can choose the wrong magnetic order, or give one to a crystal that really has none."], "values": {"is_altermagnet": false, "largest_spin_moment_within_a_sphere_μB": 4.07, "best_other_order_less_best_altermagnet_meV_per_magnetic_atom": -1.0}, "structure": {"cell": {"a": 9.033, "b": 9.1, "c": 9.358, "beta": 116.87}, "sites": [["Pb", "2a", 0, 0, 0], ["Pb", "4e", 0.3011, 0.208, 0.5326], ["Fe", "4e", 0.2462, 0.6327, 0.2428], ["P", "4e", 0.0191, 0.6375, 0.8437], ["P", "4e", 0.4258, 0.5886, 0.6394], ["O", "4e", 0.0789, 0.0034, 0.756], ["O", "4e", 0.0911, 0.7062, 0.7367], ["O", "4e", 0.0984, 0.2537, 0.1325], ["O", "4e", 0.1575, 0.5893, 0.0063], ["O", "4e", 0.3133, 0.0422, 0.1257], ["O", "4e", 0.389, 0.0469, 0.758], ["O", "4e", 0.3955, 0.6477, 0.4765], ["O", "4e", 0.4053, 0.7146, 0.7399]], "relaxed_in": "r²SCAN+U (U = 2.5 eV on Fe)", "starting_structure": "a measured one from the Crystallography Open Database"}, "ground_state": {"method": "r²SCAN+U", "program": "dft", "energy_above_hull_meV_per_atom": 0, "magnetic_order": "antiferromagnetic"}, "notes_on_the_results": {"notes": ["In the calculated order, spins are parallel out to 5.14 Å, and opposed in all of the Fe–Fe pairs at 5.29 Å and in all at 5.48 Å. The real crystal's pattern can be another.", "It isn't an altermagnet, since an inversion takes one spin's atoms to the other's, which makes the two spins' bands the same at every k-point. Of the orders that were searched, the best altermagnet lies 1 meV per Fe higher. That compares the best order of each sort on the structure and k-points of the search's rougher runs, and so leaves out what each gains by relaxing."]}}